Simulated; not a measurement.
{"material": "amorphous As₁₁Sb₁₀Se₇₉", "nominal_atomic_percent": {"As": 11.0, "Sb": 10.0, "Se": 79.0}, "how_its_cells_were_made": "A learned potential (a NEP) cooled 6 melts of about 100 atoms (starting temperature 1200 K) at 0.7 K/ps, under 0.3 GPa, and another, PET-MAD, annealed them. VASP, in r²SCAN+rVV10 without spin, then relaxed each glass's atoms and volume at 0 K. The melts were cooled under a load, which was chosen to bring six trial glasses near their measured densities. So fast a quench leaves more disorder than a real glass has, and the composition may really crystallise or unmix.", "cell": "Number 2 of 5. One cell's values scatter about the glass's.", "atoms_in_the_cell": {"As": 12, "Sb": 10, "Se": 80}, "structure": {"method": "A learned potential's quench, last relaxed in r²SCAN+rVV10 by our DFT code.", "cubic_cell_side_angstrom": 14.556, "positions_angstrom": {"As": [[7.68, 8.6, 2.9], [2.98, 13.76, 5.7], [0.7, 0.04, 8.34], [7.34, 3.41, 2.9], [13.14, 0.32, 10.99], [4.29, 4.4, 4.99], [7.62, 13.53, 1.92], [14.1, 5.61, 3.96], [2.08, 2.08, 11.46], [4.88, 12.96, 9.43], [3.29, 11.02, 2.61], [10.09, 4.19, 11.25]], "Sb": [[14.46, 6.98, 12.99], [5.74, 8.79, 6.74], [12.04, 9.89, 13.44], [2.64, 7.31, 3.41], [0.17, 9.85, 10.64], [9.46, 1.34, 14.21], [7.23, 5.72, 9.69], [8.7, 11.3, 5.79], [0.27, 10.59, 5.01], [9.13, 2.86, 7.75]], "Se": [[8.74, 13.82, 6.86], [9.33, 2.37, 2.07], [7.49, 8.37, 8.6], [9.79, 0.07, 4.91], [11.96, 11.89, 3.34], [7.8, 7.1, 13.26], [9.45, 10.49, 13.31], [8.12, 8.35, 5.22], [4.39, 12.12, 11.68], [7.68, 13.49, 11.52], [2.14, 12.83, 11.89], [11.32, 4.91, 1.73], [10.26, 3.25, 5.41], [8.01, 3.2, 10.69], [2.9, 10.36, 4.89], [6.45, 10.67, 3.23], [13.65, 4.1, 11.77], [10.93, 14.12, 0.93], [5.05, 6.42, 4.08], [3.52, 1.35, 13.28], [13.28, 3.32, 3.82], [0.14, 7.27, 10.41], [11.17, 9.74, 4.07], [5.16, 8.56, 10.49], [3.27, 4.18, 11.36], [3.93, 9.71, 8.9], [2.63, 3.62, 3.33], [9.93, 9.15, 2.16], [12.93, 2.52, 8.6], [0.73, 3.03, 13.18], [12.2, 10.89, 7.13], [3.23, 1.43, 6.62], [0.53, 8.5, 6.59], [8.6, 5.05, 14.12], [4.2, 6.78, 13.41], [10.0, 10.12, 7.79], [9.96, 13.36, 11.77], [6.9, 3.47, 13.72], [13.08, 14.46, 0.06], [9.73, 6.38, 10.26], [0.91, 14.24, 4.55], [6.61, 1.55, 4.36], [6.26, 11.32, 6.65], [12.64, 6.15, 5.82], [10.46, 5.61, 5.19], [11.18, 4.31, 8.95], [13.14, 13.13, 12.67], [13.27, 8.99, 8.09], [3.51, 6.02, 8.15], [2.36, 5.1, 6.32], [2.27, 14.01, 13.91], [5.65, 14.44, 3.07], [2.51, 5.32, 1.71], [10.81, 0.84, 10.71], [14.55, 3.9, 9.58], [1.83, 12.65, 7.54], [14.48, 9.5, 2.65], [11.88, 7.3, 13.31], [11.9, 13.55, 4.99], [4.38, 4.15, 9.28], [12.17, 10.31, 10.89], [6.52, 11.59, 1.05], [3.49, 8.73, 12.33], [12.99, 6.56, 2.04], [0.52, 9.54, 13.31], [5.67, 3.39, 1.19], [7.22, 0.03, 14.39], [3.43, 8.88, 1.51], [13.45, 13.28, 9.21], [14.08, 2.54, 1.84], [5.39, 1.04, 7.52], [14.47, 1.06, 6.21], [7.58, 4.84, 7.27], [12.36, 3.48, 0.24], [6.01, 7.48, 0.2], [7.21, 12.43, 9.38], [4.98, 0.81, 9.83], [8.85, 9.87, 11.11], [0.97, 11.5, 1.99], [6.62, 9.88, 11.96]]}}, "density": {"method": "The volume that VASP's r²SCAN+rVV10 gave after the learned potential's quench.", "known_error": "It was about 4% under the measured density in 32 chalcogenide glasses and films.", "g_per_cm3": 4.54}, "thermal_conductivity": {"method": "Calculated by the harmonic theory of Allen and Feldman, in r²SCAN+rVV10 without spin, by our plane-wave PAW DFT code. That relaxed the cell's atoms again at its volume, to 0.003 eV/Å, and found its force constants by perturbation theory, at 300 eV and Γ. They were interpolated to 4×4×4 wavevectors, with the long-ranged forces of the Born charges. A mode's diffusivity sums its couplings to the others by the heat flux, and we gave that sum's delta function a Gaussian's standard deviation of 0.34 meV, which is four spacings of the lower half of the modes. The modes have Bose–Einstein statistics, and the structure is frozen at every temperature. Anharmonicity, the long free paths of sound waves, any electrons' heat and a film's interfaces are left out.", "known_error": "It usually reads low, and it failed its check on changes. For about 35 chalcogenide glasses and films at room temperature, it gave a median of about 0.75 of the measured value, and 0.6 to 1.15 for eight in ten. Most bulk selenides read about 0.7, as did Ge₂Sb₂Te₅, the best-measured film, while one laboratory's films and two Te-rich glasses mostly read high. It followed the changes among bulk Ge–Ga–Se glasses, but among like tellurides it did worse than assuming none. Other temperatures are unchecked, and many such glasses soften or crystallise below 600 K.", "at_300_k_w_per_m_k": 0.123, "along_x_y_and_z_at_300_k_w_per_m_k": [0.13, 0.117, 0.122], "by_temperature_w_per_m_k": {"100 K": 0.114, "150 K": 0.119, "200 K": 0.121, "250 K": 0.122, "300 K": 0.123, "400 K": 0.123, "500 K": 0.124, "600 K": 0.124}}, "notes_on_the_results": {"remarks": ["One melt gave no relaxation. The relaxation stalled."]}, "run_times": ["r²SCAN+rVV10 relaxation, perturbation theory with a field and Allen–Feldman sums in our DFT code (102 atoms): 1,059 s on 16 vCPUs (AMD EPYC)."]}